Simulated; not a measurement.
{"fragment": "CHOH", "formula": "CH2O", "covered_by": "(Cp)*, 3 in the cell, or 1.7 a nm²", "abbreviations": {"Cp": "cyclopentadienyl, C5H5"}, "face": "Rh(211)", "about": "Part of a network of reactions for the thermal atomic layer deposition of Rh on itself. The slab was cut from the crystal at rev-vdW-DF2's lattice (a = 3.811 Å), and is 8.4 Å thick, with its lowest 50% of atoms held. It has (111) terraces three atoms wide, between (100) steps. In rev-vdW-DF2's tests of this slab with Cl, CO and an adatom, a finer k-mesh than the energies' moved an energy of adsorption by up to 0.02 eV (1.3%), a wider cell (where the site was the same) by 0.006 eV (0.4%), and more held layers by 0.03 eV (1.7%), where the percentages are of those energies' mean size. The clean slab has no moment in rev-vdW-DF2, but r²SCAN+rVV10 has a magnetic state that is 2 meV an atom lower, which isn't used.", "method": "Plane-wave PAW DFT in our DFT code. rev-vdW-DF2 made the structures and vibrations, from starts that learned potentials proposed, and r²SCAN+rVV10, optB88-vdW and RPBE are single points on those structures. optB88-vdW is close kin to rev-vdW-DF2, so their agreement shows little. RPBE has no dispersion, so it binds large fragments too weakly, to the slab and to each other. A star marks what is adsorbed. Energies are electronic, with no zero-point energy unless they say so. PET-MAD ran with D3 dispersion. The slab is Rh120, with its lowest 60 atoms held, in a cell of 1.78 nm² by 25 Å, with a dipole correction. Its k-mesh is 2×2 shifted for structures and 2×2 shifted for energies, which are extrapolated from a Gaussian smearing of 0.2 eV. Each energy had a search for lower electronic states. rev-vdW-DF2's also tested for a magnet, and the other methods have spin only where it found one. In a bond or a structure the slab's atoms are marked (s) and the layer's (l), and z is from the slab's highest atom under the layer alone. Atoms count as bonded within 1.22 times the sum of their covalent radii plus 0.1 Å, and hollows of different stacking aren't told apart. Wavenumbers are with the slab held still, so by the reduced mass the stretch of a bond to one of its atoms is too low, by up to about half where that atom is much the lighter. The layer is held still too, so the stretch of a heavy atom's bond to one of its light atoms can be several times too low. The layer's copies are spectators, and whatever the equation names is added to them. Every structure has that same count, which stay whole on the slab but are arranged anew, and its energy is taken against the layer alone, as its own search arranged it, which needn't be the lowest way. What is added can squeeze the spectators into the rest of a small cell, which can cost more than on a wide face at this coverage. Only a metal atom that is added, bare or in a complex, may bond to spectators, and not if one of its ligands is their like. Any other bond to one counts as another species, and so as another step. Whether such a layer would form, or last at a process's temperature, isn't tested here.", "the_layer_alone_in_rev-vdW-DF2": {"copies_by_their_bonds": {"C to 1 Rh (×5)": 3}}, "known_errors": ["Against 9 binding energies of H, O and small molecules on Ru, Rh and Ir, derived from measurements, the mean absolute error was 0.33 eV (29% of the mean size) in rev-vdW-DF2, 0.49 (43%) in r²SCAN+rVV10, 0.33 (29%) in optB88-vdW and 0.29 (25%) in RPBE. In rev-vdW-DF2, all of them were too strong. RPBE's error is mostly that of NH₃ and two alkanes, which it binds too weakly or not at all. In rev-vdW-DF2, 7 differences between them of over 0.2 eV (0.61 on average) were 25% off, and 100% had the right sign. So rev-vdW-DF2 missed our pass mark (0.2 eV and 25%, with differences under 50% off and 85% right in sign). Trends between faces are barely tested. No measured case had a halogen, a precursor or a large ligand, or was on Mo or a compound.", "That check is of clean faces. Among spectators only two values were checked, water's binding among O on Ru and CO's barrier to burning among O on Rh (with 0.44 of a layer, against the measured 0.5), and the mean absolute error was 0.18 eV (20% of the mean size) in rev-vdW-DF2, 0.33 (37%) in r²SCAN+rVV10, 0.18 (21%) in optB88-vdW and 0.27 (30%) in RPBE. These are too few for a pass.", "A lower arrangement may exist. A fragment that is no step's reactant has seldom had such a start.", "Of 161 random states and tops on covered faces, a search twice as long from another seed found one lower by over 0.1 eV for 29 (18%), by 1.12 eV at most, and only a higher one for 25. It found one for 1 of the 2 that had none.", "In 14 random cases with no spin in the narrower cells, VASP's r²SCAN+rVV10 gave the saddles' heights over their two ends within 0.008 eV of this program's on average (1.0% of their mean size), and 0.04 eV at worst."], "search": "The learned potential PET-MAD relaxed 66 starts, and then 32 changes to the lowest. Some were set aside, as it broke up (1 start); it bonded to a spectator (1 start). Another learned potential relaxed the lowest again. DFT relaxed 4 of the proposed structures.", "reaction": "CH4(g) + H2O(g) → CHOH* + 2 H2(g)", "its_energy_eV": {"covered": {"rev-vdW-DF2": 0.7, "r²SCAN+rVV10": 0.75, "optB88-vdW": 0.69, "RPBE": 1.41, "range": "0.72 eV, 81% of their mean size (0.06 eV without RPBE)", "signs": "agree"}}, "in_rev-vdW-DF2": {"bonded": "C to 2 Rh", "bonds_to_the_slab_Å": {"C1–Rh(s)": [2.04, 2.04]}, "own_bonds_Å": {"C1–H2": 1.11, "C1–O3": 1.36, "O3–H4": 1.0}, "bader_charge_e": -0.14, "bader_charges_e": {"C1": 0.35, "H2": 0.04, "O3": -1.07, "H4": 0.53}, "work_function_eV": {"the_layer_alone": 4.18, "with_it": 4.23}, "wavenumbers_cm-1": "97 137 273 335 477 489 786 1076 1151 1334 2895 3173", "to_the_nearest_spectators_Å": ["O3–H(l) 3.02", "C1–H(l) 4.03", "O3–H(l) 4.36"], "structure_Å": "C1 0.00 0.00 1.43; H2 -0.63 -0.12 2.33; O3 1.28 0.26 1.83; H4 1.84 0.33 1.01; Rh(s) -0.89 1.15 0.00; Rh(s) -0.37 -1.41 0.01; H(l) 2.25 3.11 1.80; H(l) -2.89 2.73 2.08; H(l) 3.37 -3.56 1.63"}, "notes": ["So that value says nothing of the layer's effect, and isn't given."], "run_times": ["a search for a fragment's layers with the learned potential PET-MAD (220 atoms): 8,551 s on 16 vCPUs (AMD EPYC).", "anneals by molecular dynamics, and relaxations with a learned potential, and not DFT (150 atoms): 144 s on one shared H100.", "relaxations with a learned potential, and not DFT, 2 runs (150 to 154 atoms): 1 to 2 s each on one shared H100.", "rev-vdW-DF2 relaxation of a slab in our DFT code, 8 runs (150 to 154 atoms): 336 to 1,028 s each on 16 vCPUs (AMD EPYC).", "rev-vdW-DF2 single point on a slab in our DFT code, with a search for lower electronic states, 4 runs (150 to 154 atoms): 117 to 520 s each on 16 vCPUs (AMD EPYC, Intel Xeon).", "a search for a fragment's poses with the learned potential PET-MAD (124 atoms): 250 s on 16 vCPUs (AMD EPYC).", "a search for a fragment's poses among spectators with the learned potential PET-MAD (154 atoms): 717 s on 16 vCPUs (Intel Xeon).", "r²SCAN+rVV10 single point on a slab in our DFT code, with a search for lower electronic states, 2 runs (150 to 154 atoms): 281 to 335 s each on 16 vCPUs (AMD EPYC).", "optB88-vdW single point on a slab in our DFT code, with a search for lower electronic states, 2 runs (150 to 154 atoms): 114 to 198 s each on 16 vCPUs (AMD EPYC, Intel Xeon).", "RPBE single point on a slab in our DFT code, with a search for lower electronic states, 2 runs (150 to 154 atoms): 78 to 94 s each on 16 vCPUs (AMD EPYC).", "rev-vdW-DF2 force constants of an adsorbate by finite differences in our DFT code (154 atoms): 1,251 s on 16 vCPUs (AMD EPYC)."]}